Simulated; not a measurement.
{"formula": "LaIn3", "space_group": "Pm-3m", "property": "relaxed structure and ground state", "method": {"name": "r²SCAN+D4", "program": "dft", "in_general": "The crystal is relaxed with density functional theory in a plane-wave PAW code, using r²SCAN+D4, with spin. That is r²SCAN, a meta-GGA functional, with the D4 correction for dispersion forces. DFT starts from a learned potential's guess (PET-MAD or PET-OMat) where that lies near the starting structure, and from the starting structure too where the guess goes far. A few collinear magnetic orders are tried wherever a moment survives, and the relaxation keeps the starting symmetry unless such an order lowers it. All this is at 0 K, for perfectly ordered crystals, without zero-point energy, spin–orbit coupling or a Hubbard U. D4 adds an attraction between pairs of atoms, whose strength goes by their elements, their numbers of neighbours and their estimated charges, and a term for triples. For many elements the pairs' strength can change abruptly with the number of neighbours, which put steps of up to 40 meV per atom in the energies of their measured crystals as we scaled the cells. Such steps turned up with Be, Na, Mg, K, Ca, Cr, Mn, Fe, Co, Ni, Rb, Sr, Tc, Ru, Pd, In, Sn, Cs, Ba, Eu, Re, Os, Tl and Pb, though seldom with some of them. Smaller ones, of up to about 7 meV per atom, also turned up with some of the other elements, most often Mo and W."}, "notes": ["The dispersion term of r²SCAN+D4 can change abruptly with an atom's number of neighbours. As we scaled measured crystals' cells, this put steps of up to 8 meV per atom in the energies of some with In. We didn't check this crystal or its elements' references for such a step. One could make its cell and energy wrong."], "structure": {"cell": {"a": 4.748}, "sites": [["La", "1a", 0, 0, 0], ["In", "3c", 0, 0.5, 0.5]], "relaxed_in": "r²SCAN+D4", "starting_structure": "a calculated one from the Materials Project", "before_relaxation": {"space_group": "Pm-3m", "cell": {"a": 4.774}, "sites": [["La", "1a", 0, 0, 0], ["In", "3c", 0, 0.5, 0.5]]}}, "values": {"volume_Å3_per_atom": 26.76, "density_g_per_cm3": 7.5, "formation_energy_eV_per_atom": -0.595, "band_gap_eV": 0.0, "magnetic_order": "none"}, "notes_on_the_results": {"notes": ["Relaxed LaIn₃: space group Pm-3m, 4 atoms in the primitive cell, 26.76 Å³ per atom, 7.50 g/cm³", "Neighbours: La has 12 In at 3.36 Å [cuboctahedron]. In has 4 La at 3.36 Å and 8 In at 3.36 Å [cuboctahedron].", "Formation energy: −0.595 eV per atom, from double hcp La (space group P6_3/mmc) and fcc In (space group Fm-3m, not its usual form).", "Magnetism: no moments. No lower state came from starting with parallel or opposed spins.", "Band gap (r²SCAN+D4): none, so it is a metal. The density of states at the Fermi level, averaged over about 0.1 eV, is 0.57 per eV per atom."]}, "run_times": {"this_calculation": ["r²SCAN+D4 single point, 8 runs: from 3 s (4 atoms, 432 k-points, light settings) to 10 s (8 atoms, 250 k-points, spin-polarised, light settings) on 4 vCPUs, summing to 45 s.", "r²SCAN+D4 relaxation, 2 runs (4 atoms, 4 steps): 9 s (500 k-points) and 15 s (2,048 k-points) on 4 vCPUs.", "r²SCAN+D4 single point with band energies (4 atoms, 500 k-points, bands at 85 k-points): 7 s on 4 vCPUs (Intel Xeon).", "Together these used 5.1 vCPU-minutes."]}}